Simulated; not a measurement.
{"material": "amorphous Ti₀.₇Sc₀.₃O₁.₅₉N₀.₁₈ on monolayer MoS₂", "family": "amorphous insulators on monolayer channels", "design": {"channel": "MoS2", "host": "Ti", "guest": "Sc", "share": 0.3, "nitrogen": 0.1}, "what": "one periodic stack of amorphous Ti₀.₇Sc₀.₃O₁.₅₉N₀.₁₈ and monolayer MoS₂, with two interfaces", "formula": "Mo12Sc13Ti30H8N9O70S24", "method": "A stack is periodic, with one perfect trigonal prismatic sheet of 12 formula units between the two faces of a film of the insulator. The film was melted and quenched alone by the learned potential PET-MAD, with every mass set to 25 u, and four hydrogens on each face, which extra anions balance (two H₂O in an oxide). Restraints kept it within 21 Å, the anions apart, and each hydrogen on an anion near its face. That potential, with D3's dispersion, laid the sheet on the film and set the stack's height. Then r²SCAN+rVV10 relaxed its atoms for up to about eight steps at Γ, and r²SCAN at one other k-point lined up the sheet and the film's middle by the potentials at their atoms. The insulator's edges are medians over 6 cells of the glass alone, which PET-MAD quenched and r²SCAN relaxed. They are from PBE0 with 1/ε∞ of exact exchange, in one snapshot of PET-MAD's zero-point and 300 K vibrations. The sheet is cut from the 2H crystal, as r²SCAN+rVV10 relaxes that. Its edges are the free sheet's in HSE06, each moved as spin–orbit coupling moves r²SCAN's. The code is our DFT code, but for the crystal, the spin–orbit shifts and the glass's ε∞, which are VASP's.", "check_against_measurements": {"summary": "This method failed its check, against 20 barriers for holes by photoemission on MoS₂ and WS₂ of one or more layers. A change of insulator was 1.31 eV off (root mean square), where 0.5 was allowed and predicting no change gives 1.28. The values were 1.0 eV off, and the worst, one each of TiO₂ and ZnO, 2.5 eV. Three changes of channel on silica were 0.95 eV off, against 0.57. Six conduction edges by internal photoemission were from 0.4 eV too low to 1.4 eV too high. These figures are from before hydrogen was tethered to the anions in the melt. The channel's gap, which the barrier for electrons subtracts, is unchecked, as are the density, the permittivity and the bonds.", "properties": {}}, "caveats": ["The barriers rest on the dipoles of the film's faces, which the potential and the assumed amount of hydrogen set, and the standard errors leave that out. The potential feels no long-range field, and nothing keeps a film unpolarised. So a stack's barriers are for the film's middle, between faces whose own can differ by 2 eV. An insulator that is grown on a sheet may meet it quite differently, and its screening of the sheet's gap isn't included.", "A stack has a gap if r²SCAN gives it over 0.3 eV at its one k-point. The others are averaged in, and the mean is unsound if they are the majority.", "By our own rule, a cell is partly crystallised if its cations' strongest Bragg peak is over half a perfect crystal's. Glassy ones have 0.15 to 0.4 of it, and some lie between.", "The hybrid's gaps of these glasses can miss those of real films by about 2 eV either way. Silica's is 9.9 eV against a measured 8.9 (Afanas'ev and Stesmans, 2000).", "The quick quench leaves defects in some films, such as molecules of water, or silicon with under four anions."], "against_photoemission": "This very pair wasn't compared. In the check's TiO₂ on monolayer MoS₂, the barrier for holes is within 0.1 eV of one group's measured value. In the check's TiO₂ on multilayer MoS₂, the barrier for holes is 2.49 eV above one group's measured value. Those two groups' measurements conflict by about 2.5 eV, once the calculated change with thickness is allowed for. Nitrogen moves the valence edge, and this design may miss by another amount.", "this_stack": {"electron_barrier_ev": 1.021, "hole_barrier_ev": 0.994, "r2scan_gap_at_one_k_point_ev": 2.103}, "mean_of_all_stacks": {"electron_barrier_ev": 0.881, "hole_barrier_ev": 1.134, "percent_with_a_gap": 100.0}, "partly_crystallised": false, "strongest_bragg_peak_of_the_cations": 0.298, "closest_pair_across_without_hydrogen": {"atoms": "S–O", "angstrom": 2.9}, "hydrogens_on_no_anion": 0, "oxygens_with_two_or_more_hydrogens": 2, "quench_ps": 15.0, "structure_from_learned_potential": {"lattice_angstrom": [[11.0, 0.0, 0.0], [-5.5, 9.526, 0.0], [0.0, 0.0, 22.515]], "sites_fractional": [["Mo", 0.1847, 0.6881, 0.0604], ["S", 0.8517, 0.3559, 0.9894], ["S", 0.8484, 0.3519, 0.1269], ["Mo", 0.3492, 0.0197, 0.0599], ["S", 0.0189, 0.6896, 0.9924], ["S", 0.0162, 0.6869, 0.1292], ["Mo", 0.183, 0.1866, 0.0598], ["S", 0.8505, 0.8532, 0.9915], ["S", 0.8494, 0.8556, 0.1287], ["Mo", 0.3512, 0.5219, 0.0599], ["S", 0.018, 0.1875, 0.9897], ["S", 0.0161, 0.1876, 0.1282], ["Mo", 0.5176, 0.8545, 0.0592], ["S", 0.1862, 0.5233, 0.9914], ["S", 0.1835, 0.5206, 0.1285], ["Mo", 0.517, 0.3543, 0.0597], ["S", 0.1826, 0.0195, 0.991], ["S", 0.1834, 0.0212, 0.1294], ["Mo", 0.6832, 0.6873, 0.06], ["S", 0.3501, 0.3541, 0.9908], ["S", 0.3502, 0.3548, 0.1286], ["Mo", 0.8505, 0.0211, 0.0587], ["S", 0.5176, 0.6874, 0.9905], ["S", 0.5175, 0.6888, 0.1291], ["Mo", 0.6834, 0.1865, 0.0577], ["S", 0.3497, 0.8537, 0.9907], ["S", 0.3514, 0.8546, 0.1291], ["Mo", 0.85, 0.5208, 0.0595], ["S", 0.5149, 0.1867, 0.9901], ["S", 0.5179, 0.1871, 0.1283], ["Mo", 0.0169, 0.8548, 0.0607], ["S", 0.6835, 0.5212, 0.9906], ["S", 0.6835, 0.5208, 0.1288], ["Mo", 0.0177, 0.3544, 0.0587], ["S", 0.6835, 0.0198, 0.989], ["S", 0.6857, 0.0231, 0.1268], ["Sc", 0.1861, 0.1193, 0.4045], ["O", 0.7234, 0.7416, 0.5256], ["N", 0.348, 0.1374, 0.7492], ["Ti", 0.9973, 0.8052, 0.6891], ["Ti", 0.9205, 0.3979, 0.8404], ["O", 0.9831, 0.455, 0.2458], ["Ti", 0.4334, 0.4698, 0.7718], ["Sc", 0.2498, 0.4648, 0.6362], ["O", 0.1403, 0.9646, 0.4647], ["O", 0.6074, 0.2357, 0.3059], ["Ti", 0.19, 0.6916, 0.7079], ["O", 0.0613, 0.9861, 0.7197], ["Ti", 0.1923, 0.469, 0.8002], ["O", 0.483, 0.8088, 0.3506], ["O", 0.6025, 0.9536, 0.2487], ["O", 0.4965, 0.0669, 0.6656], ["Ti", 0.654, 0.2921, 0.524], ["O", 0.9099, 0.1143, 0.754], ["N", 0.3384, 0.8065, 0.7567], ["O", 0.9724, 0.2471, 0.4534], ["O", 0.8837, 0.0372, 0.3069], ["O", 0.3759, 0.6772, 0.4962], ["O", 0.6414, 0.588, 0.62], ["O", 0.338, 0.2384, 0.2576], ["Ti", 0.8112, 0.5935, 0.4475], ["O", 0.8451, 0.7812, 0.8519], ["O", 0.2994, 0.1258, 0.6188], ["O", 0.8664, 0.3618, 0.5326], ["O", 0.2405, 0.3363, 0.7964], ["O", 0.4171, 0.629, 0.599], ["O", 0.814, 0.5136, 0.2918], ["O", 0.0684, 0.082, 0.8466], ["O", 0.2312, 0.4684, 0.2651], ["O", 0.9938, 0.4014, 0.6545], ["O", 0.948, 0.7332, 0.5097], ["Sc", 0.5144, 0.6072, 0.5259], ["Ti", 0.6952, 0.07, 0.465], ["O", 0.811, 0.2088, 0.8528], ["O", 0.4572, 0.4776, 0.3275], ["Ti", 0.3807, 0.9894, 0.7288], ["O", 0.3868, 0.3714, 0.6929], ["O", 0.7641, 0.2003, 0.7049], ["O", 0.5955, 0.2981, 0.6013], ["O", 0.2132, 0.5496, 0.3913], ["Ti", 0.5324, 0.4003, 0.6385], ["O", 0.4784, 0.8906, 0.5987], ["O", 0.8772, 0.1327, 0.6148], ["Ti", 0.7373, 0.1037, 0.7856], ["Sc", 0.7499, 0.3538, 0.3628], ["N", 0.2565, 0.8157, 0.4142], ["Ti", 0.6581, 0.9174, 0.3179], ["Ti", 0.8962, 0.8839, 0.3434], ["O", 0.6885, 0.922, 0.8048], ["O", 0.1015, 0.4698, 0.8684], ["O", 0.3423, 0.9609, 0.27], ["O", 0.5488, 0.6306, 0.7262], ["O", 0.1617, 0.6881, 0.3035], ["Ti", 0.2359, 0.1534, 0.6915], ["Ti", 0.9801, 0.2004, 0.5385], ["O", 0.6493, 0.4094, 0.7018], ["Ti", 0.4213, 0.1443, 0.2942], ["O", 0.11, 0.6143, 0.5144], ["Ti", 0.2951, 0.2201, 0.5327], ["Ti", 0.607, 0.6122, 0.3686], ["Sc", 0.855, 0.4359, 0.7024], ["O", 0.1143, 0.3836, 0.5587], ["O", 0.4027, 0.3925, 0.5697], ["O", 0.1444, 0.2465, 0.3471], ["Ti", 0.3351, 0.7393, 0.5664], ["O", 0.2459, 0.5449, 0.7199], ["Ti", 0.3726, 0.7234, 0.4154], ["O", 0.0057, 0.6459, 0.7345], ["O", 0.8297, 0.7555, 0.4122], ["O", 0.6694, 0.4842, 0.3941], ["O", 0.6635, 0.8836, 0.6847], ["Ti", 0.8183, 0.6523, 0.5745], ["O", 0.9637, 0.0212, 0.4083], ["Ti", 0.9444, 0.1739, 0.3687], ["Sc", 0.5641, 0.2757, 0.7701], ["O", 0.5239, 0.6374, 0.43], ["Sc", 0.0483, 0.4559, 0.4497], ["Ti", 0.2935, 0.3557, 0.2959], ["O", 0.5242, 0.9319, 0.4545], ["N", 0.7069, 0.7726, 0.317], ["N", 0.9042, 0.5757, 0.6206], ["O", 0.7414, 0.0671, 0.3827], ["O", 0.8841, 0.815, 0.6269], ["O", 0.2824, 0.2751, 0.4608], ["N", 0.8288, 0.7499, 0.7369], ["O", 0.7769, 0.4036, 0.7909], ["Ti", 0.1179, 0.509, 0.3089], ["Sc", 0.8986, 0.9393, 0.7869], ["O", 0.1326, 0.2521, 0.6713], ["Ti", 0.9563, 0.2259, 0.6851], ["O", 0.3957, 0.595, 0.8157], ["O", 0.5629, 0.4487, 0.8124], ["O", 0.0763, 0.1108, 0.5393], ["Sc", 0.9092, 0.9061, 0.489], ["Sc", 0.6635, 0.0428, 0.6343], ["O", 0.6593, 0.2242, 0.4428], ["O", 0.8078, 0.0212, 0.507], ["O", 0.952, 0.3508, 0.3524], ["Sc", 0.5059, 0.7748, 0.7649], ["O", 0.9067, 0.5629, 0.869], ["O", 0.6334, 0.116, 0.5501], ["Ti", 0.2184, 0.8671, 0.3324], ["N", 0.2942, 0.8953, 0.5359], ["O", 0.0009, 0.3942, 0.768], ["O", 0.1955, 0.6384, 0.6243], ["O", 0.9184, 0.5269, 0.4204], ["O", 0.5564, 0.0843, 0.7819], ["Sc", 0.7861, 0.5973, 0.8067], ["Ti", 0.0019, 0.498, 0.5808], ["N", 0.4383, 0.1728, 0.5146], ["N", 0.3373, 0.0819, 0.3678], ["Ti", 0.1472, 0.8011, 0.4845], ["Ti", 0.4231, 0.0508, 0.5825], ["O", 0.1999, 0.864, 0.6802], ["Sc", 0.4092, 0.0337, 0.4452], ["Ti", 0.705, 0.7449, 0.6766], ["O", 0.0582, 0.883, 0.3257], ["O", 0.709, 0.4914, 0.5154], ["H", 0.7326, 0.4829, 0.2668], ["H", 0.8836, 0.498, 0.2669], ["H", 0.0303, 0.5094, 0.211], ["H", 0.5093, 0.9431, 0.2461], ["H", 0.9728, 0.6284, 0.8974], ["H", 0.1367, 0.174, 0.8292], ["H", 0.85, 0.7954, 0.8945], ["H", 0.0579, 0.0995, 0.8878]]}, "structure_after_r2scan": {"lattice_angstrom": [[11.0, 0.0, 0.0], [-5.5, 9.526, 0.0], [0.0, 0.0, 22.515]], "sites_fractional": [["Mo", 0.209, 0.73, 0.0585], ["S", 0.8751, 0.3957, 0.9877], ["S", 0.8718, 0.3944, 0.1252], ["Mo", 0.3744, 0.0626, 0.0583], ["S", 0.0432, 0.7316, 0.9894], ["S", 0.0404, 0.7281, 0.1277], ["Mo", 0.2083, 0.2298, 0.0588], ["S", 0.8752, 0.8972, 0.99], ["S", 0.8744, 0.8971, 0.1281], ["Mo", 0.3753, 0.5635, 0.0586], ["S", 0.0424, 0.2298, 0.9887], ["S", 0.0414, 0.231, 0.1279], ["Mo", 0.5423, 0.8965, 0.0584], ["S", 0.2104, 0.5649, 0.9893], ["S", 0.2079, 0.5631, 0.1277], ["Mo", 0.5409, 0.3959, 0.0581], ["S", 0.2078, 0.0631, 0.9893], ["S", 0.2081, 0.0627, 0.1282], ["Mo", 0.7076, 0.7294, 0.0586], ["S", 0.3742, 0.3964, 0.989], ["S", 0.3753, 0.3969, 0.1279], ["Mo", 0.8748, 0.0641, 0.0583], ["S", 0.5416, 0.7295, 0.9889], ["S", 0.5418, 0.73, 0.1282], ["Mo", 0.707, 0.2283, 0.0566], ["S", 0.3754, 0.8963, 0.989], ["S", 0.3757, 0.8964, 0.1277], ["Mo", 0.8742, 0.5627, 0.0571], ["S", 0.5394, 0.2289, 0.9881], ["S", 0.5419, 0.2292, 0.1273], ["Mo", 0.0418, 0.8968, 0.0589], ["S", 0.7068, 0.5629, 0.9886], ["S", 0.7084, 0.5623, 0.1274], ["Mo", 0.0421, 0.397, 0.0576], ["S", 0.7078, 0.0612, 0.9881], ["S", 0.7087, 0.0649, 0.1271], ["Sc", 0.1785, 0.1125, 0.4038], ["O", 0.7223, 0.7367, 0.5304], ["N", 0.3459, 0.1318, 0.7484], ["Ti", 0.9944, 0.7942, 0.6929], ["Ti", 0.9139, 0.3971, 0.8416], ["O", 0.9845, 0.4493, 0.2449], ["Ti", 0.4186, 0.4528, 0.7734], ["Sc", 0.244, 0.4477, 0.6366], ["O", 0.1466, 0.9615, 0.4651], ["O", 0.6002, 0.2227, 0.3055], ["Ti", 0.1914, 0.684, 0.7043], ["O", 0.0548, 0.9739, 0.7229], ["Ti", 0.1811, 0.4581, 0.8002], ["O", 0.4805, 0.7893, 0.3538], ["O", 0.5916, 0.9328, 0.2482], ["O", 0.4935, 0.0538, 0.6641], ["Ti", 0.6505, 0.2828, 0.5249], ["O", 0.9044, 0.105, 0.7556], ["N", 0.3432, 0.7993, 0.7527], ["O", 0.971, 0.2359, 0.4524], ["O", 0.8723, 0.0214, 0.3074], ["O", 0.3766, 0.6649, 0.4942], ["O", 0.6342, 0.5729, 0.621], ["O", 0.3338, 0.2295, 0.2534], ["Ti", 0.8038, 0.5808, 0.4463], ["O", 0.8188, 0.7721, 0.8552], ["O", 0.2939, 0.1152, 0.6197], ["O", 0.8627, 0.3499, 0.5308], ["O", 0.2258, 0.3217, 0.7974], ["O", 0.4087, 0.6141, 0.5992], ["O", 0.8084, 0.4971, 0.2899], ["O", 0.0575, 0.0665, 0.8478], ["O", 0.2311, 0.4622, 0.2645], ["O", 0.9858, 0.3884, 0.6552], ["O", 0.9443, 0.7246, 0.5113], ["Sc", 0.5135, 0.5917, 0.528], ["Ti", 0.6823, 0.058, 0.465], ["O", 0.8042, 0.2078, 0.8537], ["O", 0.4396, 0.4531, 0.3319], ["Ti", 0.3804, 0.9814, 0.7282], ["O", 0.3741, 0.3618, 0.6932], ["O", 0.757, 0.1875, 0.7061], ["O", 0.5918, 0.2899, 0.6011], ["O", 0.2042, 0.5388, 0.392], ["Ti", 0.5228, 0.3844, 0.6404], ["O", 0.4754, 0.8772, 0.5957], ["O", 0.8685, 0.1196, 0.6148], ["Ti", 0.7337, 0.099, 0.7868], ["Sc", 0.7449, 0.3405, 0.3618], ["N", 0.2468, 0.8073, 0.413], ["Ti", 0.6528, 0.9028, 0.3179], ["Ti", 0.8905, 0.8707, 0.3436], ["O", 0.6838, 0.9163, 0.806], ["O", 0.0955, 0.4674, 0.8687], ["O", 0.3385, 0.9517, 0.2681], ["O", 0.5457, 0.6159, 0.73], ["O", 0.1627, 0.6791, 0.3033], ["Ti", 0.2276, 0.1405, 0.6921], ["Ti", 0.971, 0.1871, 0.5381], ["O", 0.6348, 0.3899, 0.7035], ["Ti", 0.4145, 0.1349, 0.292], ["O", 0.1078, 0.6027, 0.5139], ["Ti", 0.2861, 0.2063, 0.5327], ["Ti", 0.5952, 0.5909, 0.3685], ["Sc", 0.8482, 0.4263, 0.7035], ["O", 0.1066, 0.3692, 0.5594], ["O", 0.3924, 0.3776, 0.5711], ["O", 0.1336, 0.2333, 0.3446], ["Ti", 0.331, 0.7234, 0.5643], ["O", 0.2359, 0.5304, 0.7199], ["Ti", 0.3603, 0.7186, 0.416], ["O", 0.0104, 0.6355, 0.7312], ["O", 0.8342, 0.7484, 0.4137], ["O", 0.6674, 0.4708, 0.3908], ["O", 0.6612, 0.8675, 0.6855], ["Ti", 0.8149, 0.6423, 0.5754], ["O", 0.9587, 0.01, 0.4079], ["Ti", 0.9347, 0.1618, 0.3688], ["Sc", 0.5568, 0.2655, 0.7751], ["O", 0.5361, 0.6121, 0.4367], ["Sc", 0.0407, 0.4438, 0.4501], ["Ti", 0.283, 0.3404, 0.2936], ["O", 0.5102, 0.9222, 0.454], ["N", 0.7005, 0.757, 0.3189], ["N", 0.8923, 0.5551, 0.6196], ["O", 0.732, 0.0548, 0.3829], ["O", 0.8809, 0.7993, 0.631], ["O", 0.2756, 0.2655, 0.4614], ["N", 0.8242, 0.7322, 0.7406], ["O", 0.7706, 0.4036, 0.792], ["Ti", 0.1167, 0.4996, 0.3097], ["Sc", 0.8887, 0.928, 0.788], ["O", 0.1223, 0.2362, 0.6708], ["Ti", 0.9469, 0.2124, 0.6851], ["O", 0.3846, 0.5812, 0.8161], ["O", 0.5461, 0.4317, 0.8165], ["O", 0.0654, 0.095, 0.5388], ["Sc", 0.9007, 0.895, 0.4893], ["Sc", 0.6558, 0.0247, 0.6335], ["O", 0.6519, 0.2147, 0.4431], ["O", 0.7989, 0.0111, 0.5055], ["O", 0.9442, 0.338, 0.3514], ["Sc", 0.5046, 0.7633, 0.7672], ["O", 0.9026, 0.5655, 0.8692], ["O", 0.6291, 0.1068, 0.5499], ["Ti", 0.2121, 0.8587, 0.3298], ["N", 0.2839, 0.8789, 0.5382], ["O", 0.9888, 0.3845, 0.7694], ["O", 0.1891, 0.6252, 0.6228], ["O", 0.9131, 0.5159, 0.4203], ["O", 0.5504, 0.0761, 0.7828], ["Sc", 0.7647, 0.5871, 0.8128], ["Ti", 0.9968, 0.4847, 0.581], ["N", 0.4306, 0.1591, 0.5158], ["N", 0.3272, 0.0728, 0.3652], ["Ti", 0.1394, 0.7914, 0.4855], ["Ti", 0.4151, 0.036, 0.5824], ["O", 0.1986, 0.8589, 0.6809], ["Sc", 0.3964, 0.0263, 0.4435], ["Ti", 0.6997, 0.7266, 0.6792], ["O", 0.0515, 0.8711, 0.3225], ["O", 0.7019, 0.4824, 0.5146], ["H", 0.7238, 0.4576, 0.2663], ["H", 0.8802, 0.4835, 0.2655], ["H", 0.037, 0.5144, 0.2134], ["H", 0.4993, 0.9258, 0.2483], ["H", 0.9703, 0.6356, 0.8958], ["H", 0.124, 0.161, 0.8316], ["H", 0.8149, 0.7915, 0.8967], ["H", 0.0508, 0.0778, 0.8899]]}, "definitions": "The barrier for holes is the channel's valence edge less the insulator's, and that for electrons is the insulator's conduction edge less the channel's. By our own rule, the glass's valence edge passes over one filled level for every 20 anions, which in oxides usually puts it 0.2 to 0.7 eV under the highest, and with nitrogen can put it further. Its conduction edge passes over up to as many empty levels that are spread over fewer than ten atoms.", "run_times": ["r²SCAN and HSE06 on the channel in our DFT code, 2 runs (3 to 12 atoms): 8 to 30 s each on 16 vCPUs (AMD EPYC, Intel Xeon).", "melt, quench and vibrations of the glass with PET-MAD, 6 runs (102 atoms): 2,116 to 2,300 s each on 4 vCPUs (AMD EPYC).", "r²SCAN relaxation of the glass in our DFT code, 6 runs (102 atoms): 143 to 603 s each on 16 vCPUs (AMD EPYC, Intel Xeon).", "levels of the glass in our DFT code, once with HSE06 and twice with dielectric-dependent PBE0, 6 runs (102 atoms): 251 to 407 s each on 16 vCPUs (AMD EPYC, Intel Xeon).", "melt and quench of the film with PET-MAD, 16 runs (130 atoms): 1,699 to 2,487 s each on 4 vCPUs (AMD EPYC).", "relaxation of the sheet on the film with PET-MAD and D3, 16 runs (166 atoms): 475 to 849 s each on 4 vCPUs (AMD EPYC).", "r²SCAN+rVV10 relaxation of the stack in our DFT code, 16 runs (166 atoms): 68 to 219 s each on 16 vCPUs (AMD EPYC, Intel Xeon)."]}